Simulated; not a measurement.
{"formula": "BiInTe2", "space_group": "R-3m", "property": "relaxed structure and formation energy", "method": {"name": "r²SCAN+rVV10", "program": "dft", "known_error": "On compounds with a large volume per atom in our tests, it missed measured formation enthalpies by 0.06 eV per atom and volumes by 1.7% on average. Its competing phases and elements may have used any of our builds. Put on one zero, their energies agreed within 0.13 meV per atom in nine of ten, but about one magnetic run in fifty ended in another state."}, "notes": ["A learned potential took the relaxation's first steps, and DFT finished it. No distortion of lower symmetry was looked for, except any that an order of spins or orbitals brings, so the crystal may be unstable against one.", "The values with spin–orbit coupling rest on a further run, with no atom moved. All the others leave it out. In our tests on four compounds of Pb, formation energies lay 0.12 eV per atom below measured enthalpies on average without the coupling, and 0.03 below with it.", "The hull is built from a list of measured and predicted phases of these elements, in the same method. Most of those were relaxed by a learned potential and then loosely by DFT, which in a few left the potential's cell as it was.", "Without spin–orbit coupling, which lowers free atoms of Tl, Pb, Bi and Po, the cohesive energy is too high.", "The states at the Fermi level are averaged over about 0.1 eV.", "The formation energy is relative to rhombohedral Bi, fcc In and trigonal Te.", "Our list of phases has no other structure of this formula, so none was compared.", "Its two gaps alone don't show whether spin–orbit coupling has inverted the bands."], "values": {"formation_energy_eV_per_atom": -0.29, "energy_above_hull_meV_per_atom": 44, "cohesive_energy_eV_per_atom": 2.84, "band_gap_eV": 0.0, "states_at_fermi_level_per_eV_per_atom": 0.03, "unenhanced_sommerfeld_coefficient_mJ_per_K2_per_mol_of_atoms": 0.06, "density_g_per_cm3": 7.33, "volume_Å3_per_atom": 32.8, "magnetic_order": "none", "formation_energy_with_spin_orbit_eV_per_atom": -0.269, "band_gap_with_spin_orbit_eV": 0.13, "dimensions_of_bonding": 3, "is_polar": false, "nearest_neighbours_Å": {"Bi–Te": 3.17, "In–Te": 3.23}, "neighbours": {"Bi": "6 Te at 3.17 Å [BiTe₆ octahedron]", "In": "6 Te at 3.23 Å [InTe₆ octahedron]", "Te": "3 Bi at 3.17 Å and 3 In at 3.23 Å"}, "lowest_mixture_of_other_formulas": [{"formula": "Bi2Te3", "space_group": "R-3m", "share_of_atoms": 0.417, "formation_energy_eV_per_atom": -0.268, "structure_is_from": "the Materials Project"}, {"formula": "InTe", "space_group": "R3m", "share_of_atoms": 0.333, "formation_energy_eV_per_atom": -0.439, "structure_is_by_analogy": true}, {"formula": "BiInTe", "space_group": "Pnma", "share_of_atoms": 0.25, "formation_energy_eV_per_atom": -0.305, "structure_is_from": "OQMD"}], "energy_above_that_mixture_meV_per_atom": 44}, "structure": {"cell": {"a": 4.517, "c": 22.269}, "sites": [["Bi", "3a", 0, 0, 0], ["In", "3b", 0, 0, 0.5], ["Te", "6c", 0, 0, 0.252]], "relaxed_in": "r²SCAN+rVV10", "before_relaxation": {"source": "a calculated one from the Alexandria database", "space_group": "R-3m", "cell": {"a": 4.571, "c": 22.827}, "sites": [["Bi", "3a", 0, 0, 0], ["In", "3b", 0, 0, 0.5], ["Te", "6c", 0, 0, 0.2543]]}}, "notes_on_the_results": {"notes": ["Through its 6 Te, Bi shares edges with 6 Bi and 6 In, and corners with 6 In. Through its 6 Te, In shares edges with 6 Bi and 6 In, and corners with 6 Bi.", "The relaxed crystal is itself among the listed phases, one built by analogy with a form of TlBiTe₂.", "No moments survive from a start with parallel spins.", "It has no gap, as the valence and conduction bands overlap, by at least 0.25 eV."]}, "run_times": {"relaxation_and_ground_state": ["The learned potential PET-MAD, first guess at the structure, which DFT may not use (4 atoms): 9 s on 4 vCPUs (AMD EPYC).", "r²SCAN+rVV10 single point, 3 runs (4 atoms): from 4 s (256 k-points, light settings) to 6 s (64 k-points, spin-polarised) on 4 vCPUs (AMD EPYC), summing to 15 s.", "r²SCAN+rVV10 relaxation, 3 runs (4 atoms): from 8 s (196 k-points, 6 steps) to 23 s (1,728 k-points, 5 steps) on 4 vCPUs, summing to 41 s.", "r²SCAN+rVV10 single point with band energies, 4 runs (4 atoms, 392 k-points): from 5 s (bands at 27 k-points) to 50 s (bands at 665 k-points) on 4 vCPUs, summing to 76 s.", "r²SCAN+rVV10 single point with density of states (4 atoms, 1,323 k-points): 17 s on 4 vCPUs (Intel Xeon 6975P-C).", "r²SCAN+rVV10+SOC single point with density of states (4 atoms, 1,323 k-points): 3.5 min on 4 vCPUs (Intel Xeon Platinum 8488C).", "r²SCAN+rVV10+SOC single point with band energies, 2 runs (4 atoms, 1,323 k-points): 26 s (with a search for the band edges over many further k-points) and 29 s (bands at 10 k-points) on 4 vCPUs (AMD EPYC).", "Together these used 28 vCPU-minutes."]}}